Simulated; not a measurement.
{"formula": "C6H16FeN2O6P2", "space_group": "P-1", "property": "relaxed structure and formation energy", "method": {"name": "r²SCAN+rVV10", "program": "dft", "known_error": "On molecular and organic crystals with hydrogen in our tests, none with a Hubbard U, it put 14 formation energies 0.1 eV per atom below their measured enthalpies, and made volumes 5% too small, on average. Its competing phases and elements may have used any of our builds. Put on one zero, their energies agreed within 0.13 meV per atom in nine of ten, but about one magnetic run in fifty ended in another state."}, "notes": ["The hull is built from a list of measured and predicted phases of these elements, in the same method. Most of those were relaxed by a learned potential and then loosely by DFT, which in a few left the potential's cell as it was.", "In our tests the cohesive energies of 22 transition metals missed by 0.4 eV per atom on average, and a compound carries its elements' errors in proportion.", "The formation energy leaves out zero-point energy, which matters with so much hydrogen.", "The cohesive energy is relative to free atoms, and not to free molecules.", "An organic compound can lie far above the hull and still keep, since its bonds change only over high barriers.", "The groups are judged by their atoms' distances, and leave out bonds to metals.", "A label such as N1 counts that element's sites, in the structure's order.", "Our list of phases has no other structure of this formula, so none was compared.", "In a crystal of molecules, the gap in r²SCAN+rVV10 was typically 35 to 45% narrower than by G₀W₀ in our tests."], "values": {"formation_energy_eV_per_atom": -0.388, "energy_above_hull_meV_per_atom": 426, "cohesive_energy_eV_per_atom": 4.09, "band_gap_eV": 2.43, "gap_is_direct": true, "least_direct_gap_eV": 2.43, "density_g_per_cm3": 1.81, "volume_Å3_per_atom": 9.19, "magnetic_order": "none", "covalent_groups_of_non_metals_per_formula_unit": {"NO": 2, "C6H16O4P2": 1}, "dimensions_of_bonding": 0, "is_polar": false, "nearest_neighbours_Å": {"H–O": 0.98, "H–C": 1.09, "N–O": 1.18, "N–Fe": 1.63, "C–P": 1.84}, "neighbours": {"N1 and N2": "1 O at 1.18 to 1.19 Å and 1 Fe at 1.63 Å (O–N–Fe 169 to 175°)", "H1, H2, H3, H6, H7, H8, H9, H11, H12, H13, H14 and H16": "1 C at 1.09 to 1.10 Å", "H4": "1 O at 0.98 Å, facing 1 O at 1.78 Å (O–H···O 164°)", "H5, H10 and H15": "1 O at 0.99 Å, facing 1 O at 1.65 to 1.70 Å (O–H···O 169 to 172°)", "Fe": "2 N at 1.63 Å (126° apart) and 2 P at 2.16 and 2.19 Å [FeN₂P₂, with angles of 86 to 126°]", "C1 and C2": "2 H at 1.09 to 1.10 Å (108° apart), 1 C at 1.53 Å and 1 P at 1.84 to 1.85 Å (C–C–P 108 to 109°)", "C3, C4, C5 and C6": "2 H at 1.09 to 1.10 Å (107 to 109° apart), 1 O at 1.42 to 1.43 Å and 1 P at 1.84 to 1.86 Å (O–C–P 112 to 113°)", "P1 and P2": "3 C at 1.84 to 1.86 Å and 1 Fe at 2.16 to 2.19 Å", "O1, O3, O4 and O6": "1 H at 0.98 to 0.99 Å and 1 C at 1.42 to 1.43 Å", "O2 and O5": "1 N at 1.18 to 1.19 Å"}, "lowest_mixture_of_other_formulas": [{"formula": "(NH4)4P2O7", "space_group": "C2/c", "share_of_atoms": 0.398, "formation_energy_eV_per_atom": -1.087, "structure_is_from": "the Materials Project"}, {"formula": "CH4", "space_group": "I-43m", "share_of_atoms": 0.303, "formation_energy_eV_per_atom": -0.258, "structure_is_from": "the Materials Project"}, {"formula": "C", "share_of_atoms": 0.121}, {"formula": "Fe7(PO4)6", "space_group": "P-1", "share_of_atoms": 0.106, "formation_energy_eV_per_atom": -2.128, "structure_is_from": "the Materials Project"}, {"formula": "(NH4)4P4O12", "space_group": "Cmce", "share_of_atoms": 0.051, "formation_energy_eV_per_atom": -1.334, "structure_is_from": "the Materials Project"}, {"formula": "FeP", "space_group": "Pnma", "share_of_atoms": 0.021, "formation_energy_eV_per_atom": -0.48, "structure_is_from": "the Materials Project"}], "energy_above_that_mixture_meV_per_atom": 426}, "measured": ["Measured at 183 K: a = 7.699 Å, b = 8.574 Å, c = 11.251 Å, α = 95.92°, β = 106.99° and γ = 109.83° (Dillinger et al., Dalton transactions, 2007; COD 7005471). The relaxed volume is 6.8% smaller. In the measured cell, the relaxed fractional coordinates put the farthest atom 0.39 Å from its measured place.", "Measured: volume 9.87 Å³/atom (183 K, diffraction)."], "structure": {"cell": {"a": 7.412, "b": 8.525, "c": 10.835, "alpha": 96.17, "beta": 104.46, "gamma": 110.45}, "sites": [["N", "2i", 0.1447, 0.3732, 0.0236], ["N", "2i", 0.265, 0.117, 0.9094], ["H", "2i", 0.0044, 0.6111, 0.4659], ["H", "2i", 0.0788, 0.9102, 0.4478], ["H", "2i", 0.116, 0.5761, 0.3453], ["H", "2i", 0.1186, 0.7512, 0.7026], ["H", "2i", 0.1662, 0.2097, 0.4314], ["H", "2i", 0.2193, 0.6745, 0.8844], ["H", "2i", 0.1771, 0.166, 0.1732], ["H", "2i", 0.3066, 0.8817, 0.4552], ["H", "2i", 0.3087, 0.7324, 0.174], ["H", "2i", 0.3733, 0.1786, 0.6294], ["H", "2i", 0.3858, 0.5116, 0.5999], ["H", "2i", 0.3654, 0.1919, 0.3218], ["H", "2i", 0.36, 0.9197, 0.1109], ["H", "2i", 0.4542, 0.7068, 0.8583], ["H", "2i", 0.3934, 0.9365, 0.7071], ["H", "2i", 0.542, 0.4627, 0.7303], ["Fe", "2i", 0.167, 0.2607, 0.9015], ["C", "2i", 0.031, 0.6468, 0.3764], ["C", "2i", 0.1479, 0.8401, 0.3976], ["C", "2i", 0.2031, 0.1306, 0.2682], ["C", "2i", 0.2903, 0.6528, 0.811], ["C", "2i", 0.3446, 0.8699, 0.1981], ["C", "2i", 0.3886, 0.4191, 0.6625], ["P", "2i", 0.1261, 0.8948, 0.2364], ["P", "2i", 0.2107, 0.4191, 0.7565], ["O", "2i", 0.0903, 0.186, 0.3382], ["O", "2i", 0.1219, 0.4431, 0.1161], ["O", "2i", 0.2432, 0.733, 0.7053], ["O", "2i", 0.3313, 0.2578, 0.5798], ["O", "2i", 0.3081, -0.0033, 0.919], ["O", "2i", 0.474, 0.0504, 0.6953]], "relaxed_in": "r²SCAN+rVV10", "before_relaxation": {"source": "a measured one from the Crystallography Open Database", "space_group": "P-1", "cell": {"a": 7.699, "b": 8.574, "c": 11.251, "alpha": 95.92, "beta": 106.99, "gamma": 109.83}, "sites": [["N", "2i", 0.1458, 0.3726, 0.0267], ["N", "2i", 0.2655, 0.1229, 0.9115], ["H", "2i", 0.0375, 0.6151, 0.449], ["H", "2i", 0.1176, 0.8996, 0.4437], ["H", "2i", 0.1313, 0.5832, 0.3436], ["H", "2i", 0.137, 0.754, 0.703], ["H", "2i", 0.1524, 0.1978, 0.4181], ["H", "2i", 0.2022, 0.674, 0.8703], ["H", "2i", 0.208, 0.1749, 0.1989], ["H", "2i", 0.3108, 0.8682, 0.4418], ["H", "2i", 0.3184, 0.753, 0.1713], ["H", "2i", 0.3397, 0.1888, 0.6349], ["H", "2i", 0.3515, 0.4943, 0.6112], ["H", "2i", 0.358, 0.1852, 0.3353], ["H", "2i", 0.3604, 0.9286, 0.1258], ["H", "2i", 0.4123, 0.7007, 0.8592], ["H", "2i", 0.414, 0.969, 0.71], ["H", "2i", 0.4872, 0.4472, 0.7274], ["Fe", "2i", 0.1559, 0.2596, 0.902], ["C", "2i", 0.0556, 0.6447, 0.3695], ["C", "2i", 0.1695, 0.8377, 0.3931], ["C", "2i", 0.2183, 0.1324, 0.2782], ["C", "2i", 0.2687, 0.6513, 0.8114], ["C", "2i", 0.3479, 0.8755, 0.1986], ["C", "2i", 0.351, 0.4122, 0.667], ["P", "2i", 0.1415, 0.8986, 0.239], ["P", "2i", 0.1873, 0.4192, 0.7574], ["O", "2i", 0.1008, 0.1822, 0.3388], ["O", "2i", 0.1409, 0.445, 0.1211], ["O", "2i", 0.227, 0.7333, 0.7082], ["O", "2i", 0.2903, 0.2468, 0.5909], ["O", "2i", 0.326, 0.0137, 0.9251], ["O", "2i", 0.4684, 0.0481, 0.6969]]}}, "notes_on_the_results": {"notes": ["DFT reaches this structure both by itself and after a learned potential has taken the relaxation's first steps. No distortion of lower symmetry was looked for, except any that an order of spins or orbitals brings, so the crystal may be unstable against one.", "Its volume ends 7% smaller than in the measured structure from which it began. The calculation leaves out thermal and zero-point expansion.", "The strongest bonds, judged by their lengths, form separate FeC₆P₂O₆N₂H₁₆ groups, and the shortest contact between those is H–O at 1.65 Å. Between atoms other than H it is O–O at 2.63 Å.", "The formation energy is relative to N₂ molecules, H₂ molecules, ferromagnetic bcc Fe, graphite, black P (measured enthalpies usually start from red P or else from white P, which lies higher) and O₂ molecules.", "No moments survive from a start with parallel spins.", "The band gap is direct, at a point near k = (0.38, −0.13, 0.12). The valence bands are as high at the zone-boundary point k = (0.5, 0, 0), to within 0.01 eV. The conduction bands are as low at a point near k = (0.23, −0.2, 0.44), to within 0.01 eV. Here k is in the reciprocal axes of the conventional cell."]}, "run_times": {"relaxation_and_ground_state": ["The learned potential PET-OMat, first guess at the structure, which DFT may not use (66 atoms): 32 s on 4 vCPUs (AMD EPYC).", "r²SCAN+rVV10 single point, 2 runs (66 atoms, 18 k-points, spin-polarised): 24 s each on 16 vCPUs (Intel Xeon).", "r²SCAN+rVV10 relaxation, 5 runs (66 atoms): from 22 s (12 k-points, 6 steps) to 76 s (18 k-points, 16 steps) on 16 vCPUs (Intel Xeon), summing to 3.8 min.", "r²SCAN+rVV10 single point with band energies, 2 runs (66 atoms, 18 k-points): 37 s (bands at 86 k-points) and 67 s (bands at 76 k-points) on 16 vCPUs (Intel Xeon).", "Together these used 1.7 vCPU-hours."]}}